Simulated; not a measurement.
{"formula": "Y3Ir2Ge2", "space_group": "Pbcm", "property": "electric field gradients and quadrupole couplings", "method": {"name": "r²SCAN", "program": "dft", "known_error": "These runs use the DFT code's usual PAW data, as the ground state did."}, "notes": ["The gradients are for atoms at rest. Vzz is the tensor's principal value of largest size. A coupling is the size of eQVzz/h, for the isotope's tabulated quadrupole moment Q (Stone, IAEA, INDC(NDS)-0833, 2021). A site's number counts its element's sites in the structure's order.", "Spin–orbit coupling is left out, which can move the gradients at and beside Ir. In our tests it moved some heavy elements' by next to nothing, and Bi's in Bi₂Se₃ by over half.", "The gradients are those of the magnetic state, whose order, uneven filling of the orbitals or slight distortion can give a site a gradient or an asymmetry that the structure's symmetry forbids. Where it makes a site's atoms differ, the largest is given. An NQR line leaves out the hyperfine field of that order, which would split it."], "caution": "Some of these results are doubtful; see the notes after them.", "structure": {"cell": {"a": 5.649, "b": 7.857, "c": 13.219}, "sites": [["Y", "4d", 0.1189, 0.2424, 0.25], ["Y", "8e", 0.3579, 0.6039, 0.103], ["Ir", "8e", 0.1492, 0.5291, 0.5898], ["Ge", "4c", 0.1116, 0.25, 0], ["Ge", "4d", 0.3714, 0.8887, 0.25]], "relaxed_in": "r²SCAN", "starting_structure": "a calculated one from the Alexandria database"}, "values": {"sites": {"Y1": {"Vzz_1e21_V_per_m2": -4.61, "asymmetry": 0.68}, "Y2": {"Vzz_1e21_V_per_m2": -7.91, "asymmetry": 0.99}, "Ir": {"Vzz_1e21_V_per_m2": 29.1, "asymmetry": 0.18, "Vzz_axis": "at 89° to its shortest bond (to Ge)", "isotope": "191Ir", "quadrupole_coupling_size_MHz": 573, "highest_NQR_line_MHz": 288}, "Ge1": {"Vzz_1e21_V_per_m2": -7.76, "asymmetry": 0.21, "isotope": "73Ge", "quadrupole_coupling_size_MHz": 36.8, "highest_NQR_line_MHz": 6.11}, "Ge2": {"Vzz_1e21_V_per_m2": 0.9, "asymmetry": 0.88, "isotope": "73Ge", "quadrupole_coupling_size_MHz": 4.28, "highest_NQR_line_MHz": 0.667}}}, "ground_state": {"method": "r²SCAN", "program": "dft", "energy_above_hull_meV_per_atom": 0, "magnetic_order": "ferromagnetic", "kind_of_order_is_decided_in_this_method": false}, "notes_on_the_results": {"notes": ["By Löwdin's projections in the DFT code, Ir's d orbitals hold 8.13 electrons, and dxy + dx²−y² − (dxz + dyz)/2 − dz² is −0.16, with z along the axis of Vzz. These counts move charge from anions to cations, so they compare only between sites with like neighbours, and to about 0.03 electron. A positive imbalance makes Vzz more positive, but uneven p orbitals, which aren't counted, often outweigh it.", "The gradient at Ir is less sure than the known error says.", "At Y1, Y2, Ge1 and Ge2, a coarser mesh of k-points may change the gradient by up to a quarter, or by 0.04 × 10²¹ V/m² where it is small.", "Where the asymmetry is near 1, Vzz's sign and axis say little.", "The remaining notes are on the crystal's structure and ground state.", "The magnetic order is undecided, since a rougher run with opposed spins, which are slight within the atomic spheres, ended near or below parallel spins and wasn't followed up. DFT often gives a metal weak moments that the real one lacks, so this one's may not be real."]}, "run_times": {"this_property": ["r²SCAN single point with electric field gradients (28 atoms, 168 k-points, spin-polarised): 1.9 min on 16 vCPUs (Intel Xeon).", "r²SCAN single point with electric field gradients on a coarser k-mesh as a check (28 atoms, 108 k-points, spin-polarised): 93 s on 16 vCPUs (Intel Xeon).", "r²SCAN single point (28 atoms, 150 k-points, spin-polarised): 4.0 min on 16 vCPUs (Intel Xeon).", "Together these used 2.0 vCPU-hours."]}}